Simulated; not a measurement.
{"film": "Rh", "face": "Rh(100)", "precursor": "Rh(CH2CHCH2)(CO)2", "co_reactants": ["O2", "H2"], "about": "A calculated cycle of thermal atomic layer deposition (ALD), in growth on one face of the film itself, so it says nothing of nucleation on another material. Its values are calculated, and use a measurement only where they say so. The precursor and the process may never have been tried, and volatility wasn't calculated. * marks an adsorbed species, (g) a gas and (s) a solid. Formulas show which atoms are joined, and no multiple bonds.", "caveat": "In rev-vdW-DF2's tests of this slab with Cl, CO and an adatom, a finer k-mesh than the energies' moved an energy of adsorption by up to 0.01 eV (0.6%), a wider cell (where the site was the same) by 0.007 eV (0.4%), and more held layers by 0.02 eV (1.1%), where the percentages are of those energies' mean size.", "series": ["Thermal ALD on Rh(100) with O2 and then H2, in which the metal's precursor changes", "Thermal ALD on Rh(100) from Rh(CH2CHCH2)(CO)2, in which the co-reactant changes", "Thermal ALD from Rh(CH2CHCH2)(CO)2 and O2 and then H2, in which the film or its face changes"], "conditions": "Rh(CH2CHCH2)(CO)2 at 10 Pa for 2 s, then O2 at 100 Pa for 10 s, then H2 at 100 Pa for 10 s, each followed by 5 s in vacuum.", "method": {"slab": "The slab was cut from the crystal at rev-vdW-DF2's lattice (a = 3.811 Å), and is 7.6 Å thick, with its lowest 60% of atoms held. In rev-vdW-DF2 its surface energy is 14% above that of the lowest face that was tried, (111).", "dft": "Plane-wave PAW DFT in our DFT code. Each adsorbed fragment and each step was calculated alone on a slab about 11 to 14 Å wide. Learned potentials proposed poses and paths, and rev-vdW-DF2 gave the structures and the adsorbates' harmonic vibrations. r²SCAN+rVV10, optB88-vdW and RPBE are single points on those. optB88-vdW is close kin to rev-vdW-DF2, so their agreement shows little. RPBE has no dispersion, and can leave a molecule unbound on those structures, which acts as a false barrier to its landing, so its kinetics means little for bulky precursors.", "network": "The steps were listed by rule: the loss of each ligand, the scissions of small fragments, chosen transfers of H and of ligands, and the ways to volatile products. A step outside that list may be faster. A metal complex or silane that any of our cycles doses is taken only in the pose in which it lands, even where a step makes it on the face. Some have a form that is lower by 0.2 to about 2 eV, so such a step can be far too slow. A larger ligand breaks down only by the one or two routes that a rough search with the learned potential PET-MAD found easiest, and takes H in one order. That choice matters: for one Ru precursor, adding other cycles' carbon fragments cut the growth 7 to 600 times, and the precursor's own deposition thousands of times.", "rates": "Harmonic transition-state theory, on the adsorbates' own modes less a saddle's lowest, with those under 50 cm⁻¹ raised to that, and ideal gases with their full entropy. There's no tunnelling, and equivalent paths count once. Diffusion and a molecule's landing in its adsorbed state are assumed to have no barrier. An atom joins or leaves a solid, with no barrier, as a bare adatom. On a flat face a lone one usually lies well above the solid, so the last ligand may leave more easily at a real step or island. A metal atom can also do so with one of the face's O, as at a kink, and in a further run with one halogen. Either can give etching, which may or may not be real. Where DFT's layers of a compound film's own elements, or of Al or Zn, gather into islands, atoms also pass straight between those and the solids, which can speed etching as well as growth, though a step's values are a lone adatom's. Other atoms first have to leave theirs.", "simulation": "Our own mean-field rate equations, with 15 sites a nm² and nothing fitted to measurements, ran from the clean face for up to 100 cycles. Residues can go on building up for thousands, so even a growth that isn't marked as still changing may later fall, or stop. By-products never return, one with a metal, Si or B but no C or H leaves no faster than its vapour pressure in that functional allows (where it isn't also a reactant, and the calculated solids and 100 Pa of O2 can make it up; RPBE's is often many powers of ten above the others', and can give false etching), and the face keeps its structure. In a cycle, residues stay on top and block the face, and a solid that their chemical potentials favour is only noted. The precursor was also run by itself, on the steps that all its cycles on this face share, and once more with its metal's carbides, nitrides, oxides and phosphides free to grow and one atomic layer of the film within reach. Any carbon of its own can also become graphite, with no barrier, in a third such run, and in no other. In those three its own O, and its N except on a nitride, are crowded as its other fragments are. No other solid has a surface of its own, so the model can miss the growth of an oxide that ends a real window. The cycles ended sooner only where they repeated exactly, or were very slow to integrate. Any others are marked as still changing if their deposit varied by over 5% plus 0.005 atoms a nm² in the last 30, unless they swing. A swing's mean can depend on the time steps. Bare foreign adatoms that are under 1e-20 a site name no solid, unless the face also holds islands of them, or bare carbon chains.", "crowding": "A fragment's binding weakens as in DFT's layers of it, or of one with the same two or more atoms other than H, and steeply beyond the densest, which a small cell can make too sharp for a large ligand. Any other, and NH3, is raised by the layer's spreading pressure times its van der Waals footprint, and if it's volatile by at most its binding. Any attraction in DFT's layers is left out, unless single atoms gather into islands. A gas with a calculated vapour pressure counts as volatile above 1e-4 Pa, a sharp switch that can itself start or stop the growth. Only this cycle's own layers lend their curves, so another cycle on this face may crowd the same fragment differently. A molecule that may lie on top of the layer takes almost no room, so one that evaporates slowly can pile up past a layer. A metal complex's saddle is raised as its reactants are, and any other by the mean of its two sides. There are no hydrogen bonds between unlike species, so NH3 and H2O are hindered too much. In 5678 of our rev-vdW-DF2 calculations of a fragment or a saddle in a layer of another, made after this rule was chosen, the mean rise was 0.52 eV, and 0.80 eV by this rule, whose mean error was 0.50 eV (77% of the rises' mean size). 40% of those layers were of O, CO, Cl or F, and 75% on pure metals. A full layer can jam, since a step's products need their whole size in it, which can give a false lack of growth. Growth can be very sensitive to those sizes: making one residue 7% smaller cut one cycle's a hundredfold, and giving fragments that differ only in H their own sizes, in place of one, moved some onsets by over 200 K, in several functionals alike. The model also assumes that H crowds only H, that bare metal atoms crowd only each other, that a co-reactant's own O, N, halogen, Si, B, Al or Zn species crowd only each other (but for O beside a halide or oxide precursor), and that all the rest crowd each other. In DFT's layers those groups do crowd each other. The assumption stands in for a real layer's defects and for reactions on top of it, so the groups' amounts can add up to more than a real face holds. One further run has a single group. Where a layer was calculated in two cells, and its lone fragment binds more strongly in the wider one than in the narrower, that gain is left out, as is any smaller repulsion."}, "checks_against_measurements": ["This model missed our pass mark against published processes (70% of each outcome right, and temperatures within 50 K, better than guessing their median and 75% in order). So did an earlier version, whose cases guided its changes. It ran at its own doses, on flat faces, and is fitted to no case, but wasn't built blind to any. Growth counted, self-limited or not, at any temperature that the paper tried, unless one foreign solid stayed favoured. The figures are rev-vdW-DF2's. Its new cases are too few for a pass. Of 6 processes that grew the metal, it grew it in 3, but all of those are just old cases with one more dose. In 6 that grew an oxide or a nitride, it grew no metal, but nothing else either. For 7 precursors, its temperatures of decomposition were a mean 219 K from the published ones (42% of the absolute temperature; +162 K with its sign), or 120 K (23%; +40 K) if their carbon can become graphite, against 85 K for guessing their median. Many of the published ones are only upper bounds, and one is disputed. On the old cases, which are no test of the changes, it grew the metal in 19 of the 24 that did (RPBE in 4, and rev-vdW-DF2 in 2 if every adsorbate crowds every other), and wrongly in 3 of the 11 that didn't. It was off by 78 K (16%; +58 K) in 18 lowest reported temperatures of growth, against 47 K for guessing, and by 267 K (50%; +255 K) in 8 of decomposition, or 126 K (24%; +37 K) with graphite, against 86 K. Temperatures outside 50 to 650 °C count as those ends, and without graphite 9 of the 15 precursors didn't decompose below 650 °C. Most of the processes that grew the metal burn the ligands of Ru, Rh or Ir, and none confirms the model's growth from a chloride, or of a silicide or an aluminide.", "The model also missed our pass mark on published processes for Co, Cu, Ni, Pt, W and four nitrides, with no silicide or aluminide among them. They were listed beforehand, but the model was then changed after runs on closely related cycles, and a few weren't calculated. In rev-vdW-DF2 it grew the metal in 13 of 15 that did (7 if every adsorbate crowds every other, and 4 in RPBE), though two of those were only a Cu precursor's own decomposition. The count stayed at 13 until more of nitrogen's steps were added, which made it 14, but that came after these results had been seen, so the gain is no test. It grew the metal in just 2 of 12 more that had been set aside as poorer tests. It grew a conducting nitride in 2 of 10 that did, and only from 450 °C. Of 28 that gave an oxide, another nitride or nothing, it wrongly grew the conductor in 11 (4 with that crowding), and nothing in 14. With O₂ or O₃ as the only co-reactant, all 12 processes of Co, Cu, Ni and W really gave oxides, but it gave the metal in 7. It was off by a mean 122 K (23% of the absolute temperature; +89 K with its sign) in 11 lowest reported temperatures of growth, most of all on the nitrides, against 79 K for guessing their median. In 11 temperatures of decomposition, many only bounds and none on Cu or Ni, it was off by 264 K (51%; +264 K), or 135 K (26%; +84 K) with graphite, against 66 K. Those figures count as 650 °C the 2 that didn't grow below that, and the 7 that didn't decompose (1 with graphite).", "Against the tabulated enthalpies of 26 whole reactions of 12 precursors (halides, carbonyls and RuO₄), for each molecule of precursor, the mean absolute error was 1.57 eV (47% of the mean size) in rev-vdW-DF2, 1.59 (47%) in r²SCAN+rVV10, 1.94 (57%) in optB88-vdW and 1.76 (52%) in RPBE. Every one was too far uphill in every method, so the methods' spread doesn't show this error. VASP repeated three of them in all but RPBE, and was a further 0.05 to 0.36 eV uphill (2% to 13% of the error). In rev-vdW-DF2, 93 differences between them of over 0.3 eV (5.1 on average) were 15% off, and 95% had the right sign. So rev-vdW-DF2 missed our pass mark (0.5 eV and 15%). For 3 that burn two precursors' ligands, the mean absolute error was 5.53 eV (8.9% of the mean size) in rev-vdW-DF2, 4.46 (7.1%) in r²SCAN+rVV10, 5.67 (9.1%) in optB88-vdW and 4.88 (7.8%) in RPBE. So rev-vdW-DF2 missed our pass mark (the same).", "Against 15 barriers of small molecules on Ru, Rh, Ir and NiAl, derived from measurements (three are those of functionals that match molecular beams, one of them RPBE), the mean absolute error was 0.41 eV (46% of the mean size) in rev-vdW-DF2, 0.50 (55%) in r²SCAN+rVV10, 0.35 (39%) in optB88-vdW and 0.16 (18%) in RPBE. On average rev-vdW-DF2 put the 7 from the gas 0.56 eV (77%) too low, the 5 splittings on the surface 0.29 eV (31%) too low and the 3 recombinations 0.28 eV (22%) too high. In rev-vdW-DF2, 29 differences between them of over 0.2 eV (0.87 on average) were 58% off, and 86% had the right sign. So rev-vdW-DF2 missed our pass mark (0.2 eV and 25%, with differences under 50% off and 85% right in sign). RPBE met it. Trends between faces are barely tested. No measured case had a halogen, a precursor or a large ligand, or was on Mo or a silicide.", "Against 9 binding energies of H, O and small molecules on Ru, Rh and Ir, derived from measurements, the mean absolute error was 0.33 eV (29% of the mean size) in rev-vdW-DF2, 0.49 (43%) in r²SCAN+rVV10, 0.33 (29%) in optB88-vdW and 0.29 (25%) in RPBE. In rev-vdW-DF2, all of them were too strong. RPBE's error is mostly that of NH₃ and two alkanes, which it binds too weakly or not at all. In rev-vdW-DF2, 7 differences between them of over 0.2 eV (0.61 on average) were 25% off, and 100% had the right sign. So rev-vdW-DF2 missed our pass mark (0.2 eV and 25%, with differences under 50% off and 85% right in sign). Trends between faces are barely tested. No measured case had a halogen, a precursor or a large ligand, or was on Mo or a compound."], "this_network": {"fragments": 60, "steps": {"with a saddle": 122, "with no saddle on their lowest proposed path": 1}, "layers": 11}, "how_steps_are_given": "Each functional's list is the reaction energy and the barrier (electronic, in eV), and log10 of the rate constant per second at 200, 300 and 400 °C. All are for the bare face, and count from reactants that lie apart, so crowding changes them. A rate is the constant times each reactant's coverage, and a landing's is for one site at its dose's pressure. The bonds and the prefactor are rev-vdW-DF2's, and the prefactor goes with the electronic barrier at 300 °C. The lists of fastest steps rank only scissions, chosen transfers and desorption, and not additions or most other reverse steps, which may be faster.", "cycle": {"simulation": "rev-vdW-DF2's at 225 °C", "outcome": "self-limited growth", "its last cycle's balance for each Rh atom, to two figures, without traces but with side reactions, which an endless supply of gas can make huge": "Rh(CH2CHCH2)(CO)2(g) + 0.34 H2(g) + 4.4 O2(g) → Rh(s) + 3 CO2(g) + 2 CO(g) + 2.8 H2O(g)", "route": "One closed route along that cycle's net flows, for one unit of Rh. Others run beside it, so its net reaction needn't be the balance. On balance this route takes up no H2.", "net": {"reaction": "Rh(CH2CHCH2)(CO)2(g) + 17/4 O2(g) → Rh(s) + 3 CO2(g) + 2 CO(g) + 5/2 H2O(g)", "electronic energy, and free energy at 200, 300 and 400 °C with each gas at 1 bar, in eV": {"rev-vdW-DF2": [-16.84, -18.09, -18.36, -18.63], "r²SCAN+rVV10": [-16.61, -17.87, -18.14, -18.4], "optB88-vdW": [-16.84, -18.09, -18.36, -18.63], "RPBE": [-16.29, -17.55, -17.81, -18.08]}, "agreement": "The functionals agree on the sign at 300 °C, where they differ by up to 0.55 eV, or 3% of its mean size.", "by_other_methods": {"about": "Enthalpy at 298 K, partly from measurement. The gases and the solid's free atoms are in each method, in Gaussians, with rev-vdW-DF2's vibrations. The atoms condense by their elements' measured enthalpies of sublimation (CRC Handbook, 2000), and a compound forms from its elements in rev-vdW-DF2. It has no spin–orbit coupling, whose lowering of a heavy atom would put deposition further downhill. No rate or simulation uses it. Against the tabulated enthalpies of 12 reductions of gaseous halides and oxides by H₂, the mean absolute error was 0.46 eV (20% of the mean size) in ωB97M-V, 0.55 (23%) in ωB97M(2) and 0.35 (15%) in CCSD(T). So ωB97M-V missed our pass mark (0.5 eV and 15%). On the 26 reactions by which the slabs' methods were checked, the mean absolute error was 0.72 eV (21% of the mean size) in ωB97M-V, 0.85 (25%) in ωB97M(2) and 0.32 (9.4%) in CCSD(T). On the 3 that burn ligands, the mean absolute error was 1.68 eV (2.7% of the mean size) in ωB97M-V, 1.68 (2.7%) in ωB97M(2) and 0.32 (2.1%) in CCSD(T) (on the 1 that gave a value). No scored case had Rh or Ir.", "enthalpy_at_25_°C_eV": {"CCSD(T)": -18.68, "ωB97M-V": -18.72, "ωB97M(2)": -18.18}}}, "doses": [{"dose": "Rh(CH2CHCH2)(CO)2", "sum": "Rh(CH2CHCH2)(CO)2(g) → Rh(s) + 2 CO(g) + 2 H2(g) + CHC* + C*", "steps": [{"step": "Rh(CH2CHCH2)(CO)2(g) → Rh(CH2CHCH2)(CO)2*", "rev-vdW-DF2": [-3.73, 0.0, 3.8, 3.7, 3.7], "r²SCAN+rVV10": [-4.36, 0.0, 3.8, 3.7, 3.7], "optB88-vdW": [-3.59, 0.0, 3.8, 3.7, 3.7], "RPBE": [-1.72, 0.0, 3.8, 3.7, 3.7]}, {"step": "Rh(CH2CHCH2)(CO)2* → Rh(CH2CHCH)(CO)2* + H*", "rev-vdW-DF2": [-0.23, 0.33, 10.6, 11.0, 11.4], "r²SCAN+rVV10": [-0.26, 0.34, 10.5, 11.0, 11.3], "optB88-vdW": [-0.24, 0.37, 10.2, 10.7, 11.1], "RPBE": [-0.13, 0.38, 10.1, 10.6, 11.0], "bonds_at_the_saddle": "C–H 1.62 Å", "log10_prefactor": 14.0}, {"step": "Rh(CH2CHCH)(CO)2* → Rh(CO)2* + CH2CHCH*", "rev-vdW-DF2": [-0.27, 0.2, 11.0, 11.3, 11.6], "r²SCAN+rVV10": [-0.33, 0.19, 11.0, 11.4, 11.6], "optB88-vdW": [-0.24, 0.2, 10.9, 11.3, 11.6], "RPBE": [-0.32, 0.17, 11.2, 11.6, 11.8], "bonds_at_the_saddle": "Rh–C 2.65 Å", "log10_prefactor": 13.1}, {"step": "Rh(CO)2* → Rh(CO)* + CO*", "rev-vdW-DF2": [0.14, 0.18, 10.3, 10.6, 10.8], "r²SCAN+rVV10": [0.11, 0.11, 11.1, 11.3, 11.4], "optB88-vdW": [0.18, 0.22, 9.9, 10.2, 10.5], "RPBE": [0.23, 0.35, 8.6, 9.2, 9.6], "bonds_at_the_saddle": "Rh–O 3.03 Å", "log10_prefactor": 12.2}, {"step": "CH2CHCH* → CH2CCH* + H*", "rev-vdW-DF2": [-0.34, 0.24, 11.4, 11.7, 11.9], "r²SCAN+rVV10": [-0.38, 0.25, 11.3, 11.6, 11.8], "optB88-vdW": [-0.31, 0.29, 10.9, 11.3, 11.6], "RPBE": [-0.32, 0.26, 11.2, 11.5, 11.8], "bonds_at_the_saddle": "C–H 1.56 Å", "log10_prefactor": 13.8}, {"step": "CH2CCH* → CHCCH* + H*", "rev-vdW-DF2": [0.21, 0.82, 6.1, 7.3, 8.2], "r²SCAN+rVV10": [0.14, 0.79, 6.4, 7.6, 8.5], "optB88-vdW": [0.29, 0.93, 4.9, 6.4, 7.4], "RPBE": [0.32, 0.93, 4.9, 6.4, 7.4], "bonds_at_the_saddle": "C–H 1.43 Å", "log10_prefactor": 14.6}, {"step": "CHCCH* → CHC* + CH*", "rev-vdW-DF2": [-0.73, 0.86, 4.3, 5.8, 6.9], "r²SCAN+rVV10": [-0.85, 0.86, 4.3, 5.8, 6.9], "optB88-vdW": [-0.63, 0.95, 3.4, 5.1, 6.3], "RPBE": [-0.68, 0.93, 3.6, 5.2, 6.4], "bonds_at_the_saddle": "C–C 1.79 Å", "log10_prefactor": 13.4}, {"step": "Rh(CO)* → Rh* + CO*", "rev-vdW-DF2": [-0.11, 0.23, 10.5, 11.0, 11.3], "r²SCAN+rVV10": [-0.09, 0.24, 10.4, 10.9, 11.2], "optB88-vdW": [-0.16, 0.17, 11.1, 11.5, 11.7], "RPBE": [-0.18, 0.12, 11.7, 11.9, 12.1], "bonds_at_the_saddle": "Rh–C 2.56 Å", "log10_prefactor": 13.0}, {"step": "CO* → CO(g)", "times": "2", "rev-vdW-DF2": [2.12, 2.12, -6.1, -2.3, 0.3], "r²SCAN+rVV10": [2.33, 2.33, -8.4, -4.2, -1.3], "optB88-vdW": [2.06, 2.06, -5.5, -1.8, 0.7], "RPBE": [1.66, 1.66, -1.3, 1.7, 3.7], "log10_prefactor": 16.3}, {"step": "CH* → C* + H*", "rev-vdW-DF2": [-0.2, 0.64, 7.6, 8.6, 9.3], "r²SCAN+rVV10": [-0.31, 0.61, 8.0, 9.0, 9.6], "optB88-vdW": [-0.14, 0.74, 6.7, 7.8, 8.7], "RPBE": [-0.11, 0.73, 6.7, 7.9, 8.7], "bonds_at_the_saddle": "C–H 1.39 Å", "log10_prefactor": 14.3}, {"step": "2 H* → H2*, with no saddle by assumption", "times": "2", "note": "Many starts of H2* fell apart as they relaxed on the learned potential PET-MAD, so the simulation lets it split and rejoin with no saddle, beside any path that has one. DFT didn't test that.", "reaction_energy_eV": {"rev-vdW-DF2": 0.99, "r²SCAN+rVV10": 1.2, "optB88-vdW": 0.89, "RPBE": 0.8}}, {"step": "H2* → H2(g)", "times": "2", "rev-vdW-DF2": [0.05, 0.05, 11.3, 11.2, 11.2], "r²SCAN+rVV10": [0.08, 0.08, 11.0, 11.0, 11.0], "optB88-vdW": [0.07, 0.07, 11.1, 11.1, 11.1], "RPBE": [-0.05, 0.0, 12.4, 12.1, 11.9], "log10_prefactor": 11.7}, {"step": "Rh* → Rh(s)", "reaction_energy_eV": {"rev-vdW-DF2": -0.83, "r²SCAN+rVV10": -0.84, "optB88-vdW": -0.76, "RPBE": -0.67}}]}, {"dose": "O2", "sum": "17/4 O2(g) + CHC* + C* → 3 CO2(g) + 1/2 H2O(g) + 2 O*", "steps": [{"step": "O2(g) → O2*", "times": "17/4", "rev-vdW-DF2": [-1.94, 0.0, 5.2, 5.1, 5.1], "r²SCAN+rVV10": [-1.91, 0.0, 5.2, 5.1, 5.1], "optB88-vdW": [-1.97, 0.0, 5.2, 5.1, 5.1], "RPBE": [-1.27, 0.0, 5.2, 5.1, 5.1]}, {"step": "O2* → 2 O*, with no saddle by assumption", "times": "17/4", "note": "Many starts of O2* fell apart as they relaxed on the learned potential PET-MAD, so the simulation lets it split and rejoin with no saddle, beside any path that has one. DFT didn't test that.", "reaction_energy_eV": {"rev-vdW-DF2": -2.43, "r²SCAN+rVV10": -2.73, "optB88-vdW": -2.43, "RPBE": -2.09}}, {"step": "CHC* + O* → C2* + OH*", "rev-vdW-DF2": [0.81, 1.2, 0.8, 2.8, 4.2], "r²SCAN+rVV10": [0.76, 1.28, -0.1, 2.1, 3.6], "optB88-vdW": [0.76, 1.23, 0.5, 2.5, 4.0], "RPBE": [0.73, 1.21, 0.7, 2.7, 4.2], "bonds_at_the_saddle": "C–H 1.35 Å, H–O 1.28 Å", "log10_prefactor": 13.4}, {"step": "2 OH* → H2O* + O*", "times": "1/2", "rev-vdW-DF2": [0.34, 0.34, 9.6, 10.1, 10.4], "r²SCAN+rVV10": [0.41, 0.41, 8.8, 9.4, 9.9], "optB88-vdW": [0.37, 0.37, 9.5, 10.0, 10.3], "RPBE": [0.29, 0.29, 9.6, 10.1, 10.4], "bonds_at_the_saddle": "O–H 1.03 Å, H–O 1.56 Å", "log10_prefactor": 13.1}, {"step": "C2* + O* → CCO*", "rev-vdW-DF2": [-1.03, 1.5, -3.6, -0.9, 1.0], "r²SCAN+rVV10": [-0.8, 1.73, -6.1, -2.9, -0.7], "optB88-vdW": [-1.02, 1.52, -3.9, -1.1, 0.8], "RPBE": [-1.4, 1.43, -2.9, -0.3, 1.6], "bonds_at_the_saddle": "C–O 1.90 Å", "log10_prefactor": 12.3}, {"step": "CCO* → CO* + C*", "rev-vdW-DF2": [-1.09, 0.42, 8.6, 9.3, 9.8], "r²SCAN+rVV10": [-1.26, 0.38, 9.1, 9.7, 10.1], "optB88-vdW": [-1.02, 0.51, 7.6, 8.5, 9.1], "RPBE": [-0.99, 0.48, 8.0, 8.8, 9.4], "bonds_at_the_saddle": "C–C 1.69 Å", "log10_prefactor": 13.0}, {"step": "H2O* → H2O(g)", "times": "1/2", "rev-vdW-DF2": [0.52, 0.52, 9.7, 10.5, 11.0], "r²SCAN+rVV10": [0.65, 0.65, 8.3, 9.3, 10.0], "optB88-vdW": [0.53, 0.53, 9.6, 10.4, 10.9], "RPBE": [0.12, 0.12, 13.0, 13.1, 13.1], "log10_prefactor": 15.0}, {"step": "C* + O* → CO*", "times": "2", "rev-vdW-DF2": [-0.24, 1.76, -6.1, -2.8, -0.5], "r²SCAN+rVV10": [-0.05, 1.95, -8.1, -4.5, -2.0], "optB88-vdW": [-0.37, 1.76, -6.1, -2.8, -0.5], "RPBE": [-0.64, 1.67, -5.1, -2.0, 0.2], "bonds_at_the_saddle": "C–O 1.87 Å", "log10_prefactor": 12.6}, {"step": "CO* + O* → CO2*", "times": "3", "rev-vdW-DF2": [0.68, 0.94, 2.1, 3.9, 5.1], "r²SCAN+rVV10": [0.67, 1.07, 0.8, 2.8, 4.1], "optB88-vdW": [0.71, 0.95, 2.0, 3.8, 5.0], "RPBE": [0.76, 0.96, 2.0, 3.7, 5.0], "bonds_at_the_saddle": "O–C 1.75 Å", "log10_prefactor": 12.1}, {"step": "CO2* → CO2(g)", "times": "3", "rev-vdW-DF2": [0.43, 0.43, 11.8, 12.6, 13.1], "r²SCAN+rVV10": [0.75, 0.75, 8.4, 9.8, 10.7], "optB88-vdW": [0.4, 0.4, 12.2, 12.9, 13.1], "RPBE": [-0.47, 0.0, 13.0, 13.1, 13.1], "log10_prefactor": 16.4}]}, {"dose": "H2", "sum": "2 H2(g) + 2 O* → 2 H2O(g)", "steps": [{"step": "H2(g) → H2*", "times": "2", "rev-vdW-DF2": [-0.05, 0.0, 5.8, 5.7, 5.7], "r²SCAN+rVV10": [-0.08, 0.0, 5.8, 5.7, 5.7], "optB88-vdW": [-0.07, 0.0, 5.8, 5.7, 5.7], "RPBE": [0.05, 0.05, 5.8, 5.7, 5.7]}, {"step": "H2* → 2 H*, with no saddle by assumption", "times": "2", "note": "Many starts of H2* fell apart as they relaxed on the learned potential PET-MAD, so the simulation lets it split and rejoin with no saddle, beside any path that has one. DFT didn't test that.", "reaction_energy_eV": {"rev-vdW-DF2": -0.99, "r²SCAN+rVV10": -1.2, "optB88-vdW": -0.89, "RPBE": -0.8}}, {"step": "H* + O* → OH*", "times": "4", "rev-vdW-DF2": [-0.03, 0.83, 4.2, 5.7, 6.7], "r²SCAN+rVV10": [0.03, 0.97, 2.7, 4.4, 5.6], "optB88-vdW": [-0.06, 0.85, 3.9, 5.5, 6.5], "RPBE": [-0.17, 0.78, 4.7, 6.1, 7.1], "bonds_at_the_saddle": "O–H 1.44 Å", "log10_prefactor": 13.0}, {"step": "2 OH* → H2O* + O*", "times": "2", "values": "as above"}, {"step": "H2O* → H2O(g)", "times": "2", "values": "as above"}]}]}, "competing_reactions": {"fastest_steps_of_each_reactant_and_ligand": {"Rh(CH2CHCH2)(CO)2*": [{"step": "Rh(CH2CHCH2)(CO)2* → Rh(CH2CHCH2)(CO)* + CO*", "rev-vdW-DF2": [-0.24, 0.15, 12.2, 12.4, 12.6], "r²SCAN+rVV10": [-0.26, 0.14, 12.2, 12.5, 12.7], "optB88-vdW": [-0.27, 0.09, 12.8, 12.9, 13.0], "RPBE": [-0.25, 0.08, 12.9, 13.0, 13.1], "bonds_at_the_saddle": "Rh–C 2.51 Å", "log10_prefactor": 13.7}, {"step": "Rh(CH2CHCH2)(CO)2* → Rh(CO)2* + CH2CHCH2*", "rev-vdW-DF2": [-0.37, 0.24, 11.5, 11.9, 12.2], "r²SCAN+rVV10": [-0.38, 0.31, 10.8, 11.3, 11.7], "optB88-vdW": [-0.44, 0.16, 12.4, 12.6, 12.8], "RPBE": [-0.48, 0.14, 12.6, 12.8, 13.0], "bonds_at_the_saddle": "Rh–C 3.06 Å", "log10_prefactor": 14.1}, {"step": "Rh(CH2CHCH2)(CO)2* → Rh(CH2CHCH)(CO)2* + H*", "values": "as above"}, {"step": "Rh(CH2CHCH2)(CO)2* → Rh(CH2CHCH2)(CO)2(g)", "rev-vdW-DF2": [3.73, 3.73, -20.9, -14.0, -9.1], "r²SCAN+rVV10": [4.36, 4.36, -27.6, -19.5, -13.9], "optB88-vdW": [3.59, 3.59, -19.4, -12.7, -8.1], "RPBE": [1.72, 1.72, 0.5, 3.7, 5.9], "log10_prefactor": 18.8}], "O2*": [{"step": "O2* → 2 O*", "rev-vdW-DF2": [-2.43, 0.05, 12.0, 12.1, 12.1], "r²SCAN+rVV10": [-2.73, 0.03, 12.1, 12.2, 12.2], "optB88-vdW": [-2.43, 0.04, 12.0, 12.1, 12.1], "RPBE": [-2.09, 0.08, 11.7, 11.8, 11.9], "bonds_at_the_saddle": "O–O 1.38 Å", "log10_prefactor": 12.5}, {"step": "O2* → O2(g)", "rev-vdW-DF2": [1.94, 1.94, -3.6, -0.2, 2.2], "r²SCAN+rVV10": [1.91, 1.91, -3.3, 0.1, 2.5], "optB88-vdW": [1.97, 1.97, -4.0, -0.4, 2.0], "RPBE": [1.27, 1.27, 3.4, 5.7, 7.2], "log10_prefactor": 16.9}], "H2*": [{"step": "H2* → 2 H*", "note": "Its lowest proposed path had no saddle. Any further barrier is the height of a pose on that path over the lowest one.", "rev-vdW-DF2": [-0.99, 0.01, 12.6, 12.7, 12.8], "r²SCAN+rVV10": [-1.2, 0.03, 12.4, 12.5, 12.6], "optB88-vdW": [-0.89, 0.01, 12.6, 12.7, 12.8], "RPBE": [-0.8, 0.0, 13.0, 13.1, 13.1], "log10_prefactor": 12.8}, {"step": "H2* → H2(g)", "values": "as above"}], "CH2CHCH2*": [{"step": "CH2CHCH2* → CH2CHCH* + H*", "rev-vdW-DF2": [-0.13, 0.35, 10.2, 10.6, 10.9], "r²SCAN+rVV10": [-0.21, 0.31, 10.6, 10.9, 11.2], "optB88-vdW": [-0.04, 0.44, 9.2, 9.8, 10.2], "RPBE": [0.02, 0.48, 8.7, 9.4, 9.9], "bonds_at_the_saddle": "C–H 1.62 Å", "log10_prefactor": 13.7}, {"step": "CH2CHCH2* + O* → CH2CHCH* + OH*", "rev-vdW-DF2": [-0.16, 1.03, 2.9, 4.5, 5.6], "r²SCAN+rVV10": [-0.18, 1.08, 2.3, 4.0, 5.2], "optB88-vdW": [-0.11, 1.13, 1.8, 3.5, 4.8], "RPBE": [-0.15, 1.13, 1.8, 3.6, 4.8], "bonds_at_the_saddle": "C–H 1.43 Å, H–O 1.18 Å", "log10_prefactor": 13.5}], "CO*": [{"step": "CO* → CO(g)", "values": "as above"}, {"step": "CO* → C* + O*", "rev-vdW-DF2": [0.24, 2.0, -8.6, -5.0, -2.5], "r²SCAN+rVV10": [0.05, 2.01, -8.7, -5.1, -2.5], "optB88-vdW": [0.37, 2.13, -10.0, -6.1, -3.4], "RPBE": [0.64, 2.31, -11.9, -7.7, -4.8], "bonds_at_the_saddle": "C–O 1.87 Å", "log10_prefactor": 12.6}]}, "the_precursor_alone": {"about": "One dose and purge of the precursor on the clean face at 400 °C, in rev-vdW-DF2's simulation.", "gases_given_off_less_taken_up_per_nm2": {"H2(g)": 10, "CO(g)": 8.7, "Rh(CH2CHCH2)(CO)2(g)": -4.4, "C2H2(g)": 0.49}, "left_on_each_nm2": {"C*": 12}, "one_of_its_routes": "Rh(CH2CHCH2)(CO)2(g) → Rh(s) + 2 CO(g) + 5/2 H2(g) + 3 C*", "steps": [{"step": "Rh(CH2CHCH2)(CO)2(g) → Rh(CH2CHCH2)(CO)2*", "values": "as above"}, {"step": "Rh(CH2CHCH2)(CO)2* → Rh(CH2CHCH)(CO)2* + H*", "values": "as above"}, {"step": "Rh(CH2CHCH)(CO)2* → Rh(CO)2* + CH2CHCH*", "values": "as above"}, {"step": "Rh(CO)2* → Rh(CO)* + CO*", "values": "as above"}, {"step": "CH2CHCH* → CH2CCH* + H*", "values": "as above"}, {"step": "CH2CCH* → CHCCH* + H*", "values": "as above"}, {"step": "CHCCH* → CHC* + CH*", "values": "as above"}, {"step": "Rh(CO)* → Rh* + CO*", "values": "as above"}, {"step": "CHC* → C2* + H*", "rev-vdW-DF2": [0.84, 1.5, -1.5, 1.1, 2.9], "r²SCAN+rVV10": [0.73, 1.49, -1.4, 1.2, 3.0], "optB88-vdW": [0.82, 1.49, -1.4, 1.1, 3.0], "RPBE": [0.9, 1.55, -2.1, 0.6, 2.5], "bonds_at_the_saddle": "C–H 1.63 Å", "log10_prefactor": 14.3}, {"step": "C2* → 2 C*", "rev-vdW-DF2": [-1.88, 0.79, 4.3, 5.7, 6.7], "r²SCAN+rVV10": [-2.01, 0.79, 4.3, 5.7, 6.7], "optB88-vdW": [-1.68, 0.91, 3.0, 4.6, 5.8], "RPBE": [-1.75, 0.85, 3.7, 5.2, 6.3], "bonds_at_the_saddle": "C–C 1.80 Å", "log10_prefactor": 12.7}, {"step": "CO* → CO(g)", "times": "2", "values": "as above"}, {"step": "CH* → C* + H*", "values": "as above"}, {"step": "2 H* → H2*, with no saddle by assumption", "times": "5/2", "values": "as above"}, {"step": "H2* → H2(g)", "times": "5/2", "values": "as above"}, {"step": "Rh* → Rh(s)", "values": "as above"}]}, "by_thermodynamics": {"about": "Each reactant's most favourable overall reaction by itself or with the film, whatever its rate, among the calculated solids and this network's gases, by rev-vdW-DF2's free energy at 300 °C.", "Rh(CH2CHCH2)(CO)2": {"reaction": "Rh(CH2CHCH2)(CO)2(g) → Rh(s) + 11/4 C(s) + CO2(g) + 5/4 CH4(g)", "electronic energy, and free energy at 200, 300 and 400 °C with each gas at 1 bar, in eV": {"rev-vdW-DF2": [-2.98, -3.39, -3.47, -3.55], "r²SCAN+rVV10": [-3.1, -3.51, -3.59, -3.67], "optB88-vdW": [-2.92, -3.33, -3.41, -3.49], "RPBE": [-2.18, -2.58, -2.67, -2.74]}, "agreement": "The functionals agree on the sign at 300 °C, where they differ by up to 0.92 eV, or 28% of its mean size."}, "O2": {"reaction": "Rh(s) + O2(g) → RhO2(s)", "electronic energy, and free energy at 200, 300 and 400 °C with each gas at 1 bar, in eV": {"rev-vdW-DF2": [-2.83, -1.84, -1.65, -1.45], "r²SCAN+rVV10": [-3.03, -2.04, -1.85, -1.66], "optB88-vdW": [-3.05, -2.07, -1.87, -1.68], "RPBE": [-1.83, -0.85, -0.65, -0.46]}, "agreement": "The functionals agree on the sign at 300 °C, where they differ by up to 1.22 eV, or 81% of its mean size."}, "H2": "none"}, "decomposition_in_the_gas": {"method": "Single points in Gaussian bases in our DFT code, on PBE0-D3(BJ) structures, for the single steps that a search with the learned potential OrbMol-v2 found likeliest. Saddles have transition-state theory's rates, and bonds that break without one a ceiling, from rejoining at every collision. The rates are for 10 Pa of the vapour in 100 Pa of N2, and are forward ones alone, so less is lost where the products rejoin. Surfaces, chains and routes of several steps aren't counted, and can be far faster. Against 5 measured rates of silanes' and aluminium alkyls' eliminations at high pressure, the rates were off by a mean factor of 18.1 in ωB97M-V, 19.8 in PBE0-D3(BJ) and 86.0 in r²SCAN-D4. As free-energy barriers, in ωB97M-V, 8 differences between them of over 0.2 eV (0.68 on average) were 29% off, and 100% had the right sign. So ωB97M-V missed our pass mark (tenfold, with differences under 50% off and 85% right in sign). No transition metal's rate was checked, nor the slowing at low pressure. These rates aren't in the simulation.", "Rh(CH2CHCH2)(CO)2": {"fastest_at_400_°C": "Rh(CH2CHCH2)(CO)2 → Rh(CH2CHCH2)(CO) + CO", "log10 of a ceiling on the calculated channels' forward rate per second at 200, 300 and 400 °C": {"ωB97M-V": [-1.3, 1.8, 3.7], "PBE0-D3(BJ)": [-3.8, 0.0, 2.5], "r²SCAN-D4": [-5.3, -1.3, 1.5], "ωB97M(2)": [-3.3, 0.4, 2.8], "CCSD(T)": [-2.2, 1.2, 3.3]}}, "O2": {"fastest_at_400_°C": "O2 → 2 O", "log10 of a ceiling on the calculated channels' forward rate per second at 200, 300 and 400 °C": {"ωB97M-V": [-48.3, -38.7, -32.0], "PBE0-D3(BJ)": [-49.1, -39.4, -32.5], "r²SCAN-D4": [-51.4, -41.2, -34.1], "ωB97M(2)": [-47.9, -38.4, -31.7], "CCSD(T)": [-45.8, -36.6, -30.2]}}, "H2": {"fastest_at_400_°C": "H2 → 2 H", "log10 of a ceiling on the calculated channels' forward rate per second at 200, 300 and 400 °C": {"ωB97M-V": [-39.8, -31.6, -25.8], "PBE0-D3(BJ)": [-38.0, -30.1, -24.5], "r²SCAN-D4": [-39.4, -31.3, -25.6], "ωB97M(2)": [-39.8, -31.6, -25.8], "CCSD(T)": [-40.2, -31.9, -26.1]}}}}, "simulated_growth": {"about": "Simulated every 25 °C. Growth is the metal's atoms a nm² in the last cycle, and counts from 0.15. It's unlimited, as in chemical vapour deposition, if it's over 30 or if a dose of the precursor by itself still deposits over a quarter as much after 200 to 1,900 s of it, on the shared steps, which lack any traps or routes that this cycle's add. That deposit may then still be changing, by tenfold or more. What one reactant deposits otherwise is named at about that share, and etching is a net loss of the metal. Such rates assume an endless supply of gas. Self-limited growth needn't be saturated, since the cycle may clear the residues that stop a reactant by itself. A window is where growth is self-limited, the metal's share of the deposit is within 9 at.% of the film's, the precursor doesn't go on depositing with its residues, and no foreign solid is named. One is named only if it's favoured at the end of every dose (in unlimited growth, of the precursor's), among the elements and the incomplete set of compounds, nearly all binary, that were calculated. The face also has to hold over one atom a nm² of each of its foreign elements, even if only in whole ligands, so a solid may be favoured within a window too. Of several, the one that gains most for each of its atoms is named, though another may be more stable. All four functionals put every checked deposition from a halide, a carbonyl or RuO4 too far uphill, by about half of its enthalpy's mean size, so a lack of growth, or etching, may be false even where they agree.", "doubt": "The precursor's carbon has no sink in the model's main runs, so any that stays shuts the face, and limits the growth by assumption. A lack of deposition by the precursor alone, or a window's upper end, is therefore no sign that it's stable. In the other limit, if its carbon can also become graphite with no barrier, which may be too easy, the precursor alone first goes on depositing at 175 °C in rev-vdW-DF2. Only bare C atoms and chains become graphite, so any other fragments can jam the face, and delay that by over 100 K. RhO2 leaves as fast as its vapour pressure in the model allows at 350 to 425 °C in RPBE. That rate is an upper bound, and the pressure can be several powers of ten off, so any etching, onset or end of growth there is unsure. Near or below the simulated amounts of C* and O*, DFT's layers rebuild the face or react, so their saturation is unsure, and a real face may go on reacting.", "rev-vdW-DF2": {"outcomes": {"50 to 650 °C": "self-limited growth"}, "°C": [100, 150, 200, 250, 300, 350, 400], "Rh in a cycle": [3.1, 4.3, 4.4, 4.4, 4.4, 4.4, 4.4], "Rh from the precursor alone, with no sink for its carbon": [0, 0, 0, 0, 0, 0, 0], "Rh from the precursor alone, if its residues can form solids, and its carbon graphite, with no barrier": [0, 0.024, 2.8, 18, 170, 1600, 11000], "C left in broken ligands by its first dose": [7.7, 13, 13, 13, 13, 12, 12]}, "r²SCAN+rVV10": {"outcomes": {"50 to 650 °C": "self-limited growth"}, "°C": [100, 150, 200, 250, 300, 350, 400], "Rh in a cycle": [3.4, 4.4, 4.4, 4.4, 4.4, 4.4, 4.4], "Rh from the precursor alone, with no sink for its carbon": [0.019, 0, 0, 0, 0, 0, 0], "Rh from the precursor alone, if its residues can form solids, and its carbon graphite, with no barrier": [0.0078, 0.031, 2.0, 20, 200, 1800, 13000], "C left in broken ligands by its first dose": [6.8, 12, 13, 13, 13, 13, 12]}, "optB88-vdW": {"outcomes": {"50 to 650 °C": "self-limited growth"}, "°C": [100, 150, 200, 250, 300, 350, 400], "Rh in a cycle": [3.3, 4.4, 4.4, 4.4, 4.4, 4.4, 4.4], "Rh from the precursor alone, with no sink for its carbon": [0, 0, 0, 0, 0, 0, 0], "Rh from the precursor alone, if its residues can form solids, and its carbon graphite, with no barrier": [0.013, 0.03, 2.2, 20, 190, 1800, 12000], "C left in broken ligands by its first dose": [9.6, 13, 13, 13, 13, 12, 12]}, "RPBE": {"outcomes": {"50 °C": "no growth of Rh", "75 to 400 °C": "self-limited growth", "425 to 650 °C": "etching"}, "°C": [100, 150, 200, 250, 300, 350, 400], "Rh in a cycle": [2.2, 3.7, 3.6, 3.5, 3.5, 3.4, 1.2], "Rh from the precursor alone, with no sink for its carbon": [0, 0, 0, 0, 0, 0, 0], "Rh from the precursor alone, if its residues can form solids, and its carbon graphite, with no barrier": [0, 0.0057, 0.76, 11, 74, 790, 7000], "C left in broken ligands by its first dose": [11, 10, 10, 10, 9.3, 8.6, 8.4], "at_50_°C_where_the_cycles_give_no_growth": {"left_on_each_nm2": {"CH3CO*": 5.0, "CHC*": 1.1, "O*": 0.091, "C*": 0.06}, "most_limiting_step": "CHC* + O* → C2* + OH*, in the dose and purge of O2. Its barrier on the bare face is 1.21 eV. Made ten times faster both ways, it raises the growth a few cycles later from 0.026 to 0.081, the most of 32 tried that pile up no residue. Over the last 20 of 200 more cycles the mean growth is 0.097 with that haste, and 0.026 without."}}, "rev-vdW-DF2, if every adsorbate crowds every other": {"50 °C": "self-limited growth", "75 to 150 °C": "self-limited growth, with solid C favoured", "175 to 650 °C": "self-limited growth"}}, "one_simulated_cycle": {"about": "Cycle 3 of rev-vdW-DF2's simulation at 225 °C, on each nm². Only the largest amounts are given.", "doses": [{"dose": "Rh(CH2CHCH2)(CO)2", "gases_given_off_less_taken_up": {"H2(g)": 8.8, "CO(g)": 8.8, "Rh(CH2CHCH2)(CO)2(g)": -4.4}, "left_after_its_purge": {"C*": 4.4, "CHC*": 4.4}}, {"dose": "O2", "gases_given_off_less_taken_up": {"O2(g)": -19, "CO2(g)": 13, "H2O(g)": 2.2}, "left_after_its_purge": {"O*": 10}}, {"dose": "H2", "gases_given_off_less_taken_up": {"H2(g)": -10, "H2O(g)": 10}, "left_after_its_purge": {}}]}, "simulated_window_up_to_400_°C": {"rev-vdW-DF2": "50 to 400 °C", "r²SCAN+rVV10": "50 to 400 °C", "optB88-vdW": "50 to 400 °C", "RPBE": "75 to 400 °C", "agreement": "All have one, and share 75 to 400 °C.", "rev-vdW-DF2, if every adsorbate crowds every other": "50 and 175 to 400 °C", "what the precursor's own deposition leaves of each window if its carbon can also become graphite with no barrier": {"rev-vdW-DF2": "50 to 175 °C", "r²SCAN+rVV10": "50 to 175 °C", "optB88-vdW": "50 to 175 °C", "RPBE": "75 to 200 °C"}, "caveat": "Within rev-vdW-DF2's window, a long dose of the precursor by itself favours solid C. It might go on decomposing on that solid, which the model can't show, so a real window may end far lower.", "solids_within_a_cycle": "At 225 °C rev-vdW-DF2 favours solid C after Rh(CH2CHCH2)(CO)2, by 0.90 eV an atom; and RhO2 after O2, by 0.50 eV an atom. The model keeps such atoms on top, for another dose to remove, so a real film may be less pure, or that solid."}}